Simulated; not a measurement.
{"formula": "Tl4SeCl2", "space_group": "I-42d", "property": "relaxed structure and formation energy", "method": {"name": "r²SCAN+rVV10", "program": "our DFT code"}, "notes": ["A learned potential took the relaxation's first steps, and DFT finished it. No distortion of lower symmetry was looked for, except any that an order of spins or orbitals brings, so the crystal may be unstable against one.", "The values with spin–orbit coupling rest on a further run, with no atom moved. All the others leave it out. In our tests on six compounds, our DFT code and VASP differed by 0.01 eV per atom on average in the coupling's effect on the formation energy.", "The hull is built from a list of measured and predicted phases of these elements, in the same method. Most of those were relaxed by a learned potential and then loosely by DFT, which in a few left the potential's cell as it was.", "Without spin–orbit coupling, which lowers free atoms of Tl, Pb, Bi and Po, the cohesive energy is too high.", "The formation energy is relative to hcp Tl, trigonal Se and Cl₂ molecules.", "Our list of phases has no other structure of this formula, so none was compared.", "Without spin–orbit coupling, the gap in r²SCAN+rVV10 of a halide of Tl or Pb is typically about 10% too narrow.", "With spin–orbit coupling a gap in r²SCAN+rVV10 is usually too narrow, so it needn't be nearer the real one than the gap without."], "structure": {"cell": {"a": 9.33, "c": 9.664}, "sites": [["Tl", "16e", 0.069, 0.1803, 0.3022], ["Se", "4a", 0, 0, 0], ["Cl", "8d", 0.3572, 0.25, 0.125]], "relaxed_in": "r²SCAN+rVV10", "before_relaxation": {"source": "a calculated one from the Alexandria database", "space_group": "I-42d", "cell": {"a": 9.567, "c": 9.885}, "sites": [["Tl", "16e", 0.0638, 0.1849, 0.3027], ["Se", "4a", 0, 0, 0], ["Cl", "8d", 0.3556, 0.25, 0.125]]}}, "values": {"formation_energy_eV_per_atom": -0.848, "energy_above_hull_meV_per_atom": 34, "cohesive_energy_eV_per_atom": 2.95, "band_gap_eV": 1.36, "gap_is_direct": false, "least_direct_gap_eV": 1.54, "density_g_per_cm3": 7.64, "volume_Å3_per_atom": 30.05, "magnetic_order": "none", "formation_energy_with_spin_orbit_eV_per_atom": -0.767, "band_gap_with_spin_orbit_eV": 1.16, "least_direct_gap_with_spin_orbit_eV": 1.34, "dimensions_of_bonding": 3, "is_polar": false, "nearest_neighbours_Å": {"Tl–Cl": 3.08, "Tl–Se": 3.09}, "neighbours": {"Tl": "4 Cl at 3.08 to 3.53 Å, 2 Se at 3.09 and 3.43 Å and 3 Tl (1 at 3.60 and 2 at 3.66 Å) [TlCl₄Se₂ octahedron, uneven bonds, angles 79 to 109°]", "Se": "8 Tl (4 at 3.09 and 4 at 3.43 Å)", "Cl": "8 Tl at 3.08 to 3.53 Å"}, "lowest_mixture_of_other_formulas": [{"formula": "Tl5Se2Cl", "space_group": "P4/ncc", "share_of_atoms": 0.571, "formation_energy_eV_per_atom": -0.634, "structure_is_from": "the Materials Project"}, {"formula": "TlCl", "space_group": "Pm-3m", "share_of_atoms": 0.429, "formation_energy_eV_per_atom": -1.214, "structure_is_from": "the Materials Project"}], "energy_above_that_mixture_meV_per_atom": 34}, "notes_on_the_results": {"notes": ["Through its 2 Se and 4 Cl, Tl shares faces with 5 Tl, edges with 6 Tl, and corners with 15 Tl (Tl–Cl/Se–Tl 127 to 167°).", "The relaxed crystal is itself among the listed phases, one from Alexandria.", "No moments survive from a start with parallel spins.", "The band gap is indirect, from a point near k = (0, 0, 0.13) to a point near k = (0.36, 0, 0). At their nearest, the two edges' k-points lie 0.26 Å⁻¹ apart. The least direct gap lies at a point near k = (0, 0, 0.37). Here k is in the reciprocal axes of the conventional cell."], "on_the_method": {"known_error": "On compounds with a large volume per atom in our tests, it missed measured formation enthalpies by 0.06 eV per atom and volumes by 1.7% on average. Its competing phases and elements may have used any of our builds. Put on one zero, their energies agreed within 0.13 meV per atom in nine of ten, but about one magnetic run in fifty ended in another state."}}, "run_times": {"relaxation_and_ground_state": ["The learned potential PET-MAD, first guess at the structure, which DFT may not use (14 atoms): 22 s on 4 vCPUs (AMD EPYC).", "Our DFT code, r²SCAN+rVV10 single point, 2 runs (14 atoms): 11 s (16 k-points) and 35 s (3×3×3 k-mesh, spin-polarised) on 4 vCPUs (Intel Xeon).", "Our DFT code, r²SCAN+rVV10 relaxation (14 atoms, 3×3×3 k-mesh, 5 steps): 40 s on 4 vCPUs (Intel Xeon).", "Our DFT code, r²SCAN+rVV10 relaxation (14 atoms, 5×5×5 k-mesh, 2 steps): 18 s on 16 vCPUs (Intel Xeon).", "Our DFT code, r²SCAN+rVV10 single point with band energies (14 atoms, 3×3×3 k-mesh, bands at 37 k-points): 15 s on 16 vCPUs (Intel Xeon).", "Our DFT code, r²SCAN+rVV10 single point with band energies, 2 runs (14 atoms, 3×3×3 k-mesh): 28 s (bands at 6 k-points) and 43 s (bands at 18 k-points) on 4 vCPUs (Intel Xeon).", "Our DFT code, r²SCAN+rVV10+SOC single point with band energies, 2 runs (14 atoms, 16 k-points): 23 s (with a search for the band edges over many further k-points) and 28 s (bands at 12 k-points) on 16 vCPUs (Intel Xeon).", "Together these used 34 vCPU-minutes."]}}